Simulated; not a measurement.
{"formula": "Mn2Ti3Nb(PO4)6", "space_group": "R3", "property": "band gap and magnetic moments under pressure", "method": {"name": "r²SCAN+U (U = 1.7 eV on Mn and 1.4 eV on Ti), from cells of slightly less and more volume with the shape and atoms relaxed, at 0 K", "program": "dft", "known_error": "In our tests of r²SCAN on nine mostly stiff crystals without moments, the gap's dE/d ln V was on average 1.0 eV from the measured one and its dE/dP 7 meV per GPa, though a soft crystal's error per GPa can be many times that, and those tests say nothing of a magnet's slopes."}, "notes": ["The remaining notes are on the crystal's structure and ground state.", "In our tests on oxides, the gap in r²SCAN with a U missed measured ones by 0.5 eV on average, and was about as often too wide as too narrow.", "r²SCAN+U can choose the wrong magnetic order, or give one to a crystal that really has none."], "caution": "The crystal's structure or ground state is in some doubt; see the notes after the results.", "structure": {"cell": {"a": 8.719, "c": 20.943}, "sites": [["Mn", "3a", 0, 0, 0.0045], ["Mn", "3a", 0, 0, 0.4995], ["Ti", "3a", 0, 0, 0.1444], ["Ti", "3a", 0, 0, 0.3555], ["Ti", "3a", 0, 0, 0.6414], ["Nb", "3a", 0, 0, 0.8546], ["P", "9b", -0.0012, 0.7037, 0.7467], ["P", "9b", 0.0001, 0.2935, 0.2494], ["O", "9b", -0.0105, 0.1927, 0.1893], ["O", "9b", 0.0066, 0.8158, 0.8066], ["O", "9b", -0.0054, 0.1979, 0.3104], ["O", "9b", 0.0242, 0.8343, 0.4232], ["O", "9b", 0.0129, 0.1801, 0.9197], ["O", "9b", 0.1387, 0.6714, 0.3544], ["O", "9b", 0.164, 0.6843, 0.744], ["O", "9b", 0.1636, 0.48, 0.2432]], "relaxed_in": "r²SCAN+U (U = 1.7 eV on Mn and 1.4 eV on Ti)", "starting_structure": "a calculated one from the Materials Project"}, "values": {"gap_slope_with_pressure_meV_per_GPa": -20.9, "gap_slope_with_log_volume_eV": 2.73, "least_direct_gap_slope_with_log_volume_eV": 2.74, "log_moment_slope_with_log_volume": 0.1, "hydrostatic_bulk_modulus_GPa": 131}, "ground_state": {"method": "r²SCAN+U", "program": "dft", "energy_above_hull_meV_per_atom": 17, "band_gap_eV": 0.66, "magnetic_order": "antiferromagnetic", "kind_of_order_is_decided_in_this_method": false}, "notes_on_the_results": {"notes": ["With 2% less and more volume (steps of 0.02 in ln V), and the shape and atoms relaxed, in the same magnetic order, the pressure changes by +2.73 and −2.49 GPa, which is a bulk modulus of 131 GPa. Each 1% of volume changes a by 0.27% and c by 0.46%.", "The r²SCAN+U gap changes by −52 meV when squeezed and by +57 meV when stretched, so dE/d ln V is 2.73 eV and dE/dP is −20.9 meV per GPa.", "The gap stays direct, so the least direct gap has nearly the same slope.", "The integral of the spin density's size, which is 0.36 μB per atom, changes by −0.21% when squeezed and by +0.19% when stretched, so d ln m/d ln V is 0.10.", "The remaining notes are on the crystal's structure and ground state.", "The magnetic order is undecided, since the lowest states are too close to rank with confidence."]}, "run_times": {"this_property": ["r²SCAN+U relaxation in a fixed cell, 5 runs (72 atoms, 49 k-points, spin-polarised): from 87 s (4 steps) to 3.1 min (6 steps) on 16 vCPUs (AMD EPYC), summing to 11 min.", "r²SCAN+U single point with band energies, 3 runs (72 atoms, 49 k-points, spin-polarised): from 76 s (bands at 31 k-points) to 1.8 min (bands at 30 k-points) on 16 vCPUs (AMD EPYC), summing to 4.8 min.", "Together these used 4.2 vCPU-hours."]}}